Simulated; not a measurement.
{"formula": "ZnTe", "space_group": "F-43m", "property": "sound speeds, the Debye temperature, and rough estimates of the thermal conductivity", "method": {"name": "Christoffel's equation for sound, starting from the crystal as relaxed in optB88-vdW", "program": "VASP 6.6.1", "run_in": "optB88-vdW", "by_quantity": ["Debye temperature, longitudinal speed of sound, transverse speed of sound: optB88-vdW, from the elastic constants"], "in_general": "The elastic constants, from strained cells in the ground state's own method, give the speeds and the Debye temperature. Cahill's model gives the conductivity of a glass, and Slack's formula a rough one for the crystal, with no scattering calculated and the anharmonicity guessed from Poisson's ratio. In our test on 51 measured crystals, with r²SCAN's elastic constants, Slack's was typically off by a factor of 2.6, either way. The ground state's own program gives the stresses. Our own scripts fit the elastic constants to them, and apply the published formulas."}, "structure": {"cell": {"a": 6.166}, "sites": [["Zn", "4a", 0, 0, 0], ["Te", "4c", 0.25, 0.25, 0.25]], "relaxed_in": "optB88-vdW", "starting_structure": "a measured one from the Crystallography Open Database"}, "values": {"longitudinal_sound_speed_of_a_polycrystal_in_km/s": 3.67, "shear_sound_speed_of_a_polycrystal_in_km/s": 1.99, "Debye_mean_of_the_sound_speeds_in_km/s": 2.2, "highest_sound_speed_in_any_direction_in_km/s": 3.91, "lowest_sound_speed_in_any_direction_in_km/s": 1.6, "acoustic_impedance_of_a_polycrystal_in_MRayl": 20.1, "Debye_temperature_from_the_elastic_constants_in_K": 213, "least_lattice_thermal_conductivity_at_300_K_by_Cahill's_model_in_W/(m_K)": 0.43, "lattice_thermal_conductivity_at_300_K_by_Slack's_formula_in_W/(m_K)": 6.4}, "notes_on_the_results": {"notes": ["Sound, from the elastic constants by VASP's optB88-vdW: in a polycrystal 3.67 km/s lengthwise and 1.99 in shear, from a bulk modulus of 44.8 GPa, a shear modulus of 21.7 GPa and a density of 5.47 g/cm³. Its acoustic impedance is 20.1 MRayl.", "The three waves' speeds in km/s are 3.41, 2.31 and 2.31 along a. Over all directions they range from 1.60 to 3.91.", "Debye temperature: 213 K, from a mean speed of 2.20 km/s, which is over the single crystal's directions and weights the slowest waves most.", "Cahill's model gives 0.43 W/(m K) at 300 K for the conductivity that its lattice would have as a glass, which is roughly the least that it could have.", "Slack's formula gives 6.4 W/(m K) at 300 K, for 2 atoms in the primitive cell and a Grüneisen parameter of 1.72, which is only guessed from Poisson's ratio, 0.29. No scattering of phonons was calculated."]}, "run_times": {"this_calculation": ["The learned potential PET-OMat, finite-difference Hessian to precondition DFT's relaxation, 2 runs (2 atoms): 6 to 7 s each on 4 vCPUs (AMD EPYC).", "VASP, optB88-vdW relaxation in a fixed cell for the elastic constants, 2 runs (2 atoms, 1,024 k-points, 2 steps): 47 to 53 s each on 16 vCPUs (AMD EPYC).", "Together these used 28 vCPU-minutes."]}}